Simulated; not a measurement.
{"formula": "RhPdCuAl", "space_group": "F-43m", "property": "optical response and colour of a metal", "method": {"name": "r²SCAN", "program": "dft", "known_error": "In our tests on 21 metals, its reflectance near 633 nm missed the measured one by 4 percentage points in the median, but by 19 to 28 in copper, TiN and AuAl₂, and in an earlier test by 38 in VN."}, "notes": ["The spectrum is that of independent particles, without local fields or spin–orbit coupling. The free electrons' damping isn't calculated, but taken as 0.1 eV. The transitions between bands are smeared by 0.1 eV, and their lifetimes, which would smooth peaks and dips, are left out.", "A reflectance is a flat surface's at normal incidence, and the colour is that of its mirror reflection in daylight. They and ε are means over polarisations. The film is free-standing and has that mean ε, and the sunlight is AM1.5G. The sphere is far smaller than the wavelength, and a value for a range is a mean over photon energy.", "r²SCAN puts the filled d bands of Cu too high, so any transitions from them begin too low, in a true metal by some tenths of an eV.", "The lowest plasmon is taken as the first energy at which ε₁ rises through zero with an ε₂ under 2, or under 5 if that zero is sharp. The strongest peak of energy loss can lie far higher. Over 8 eV ε₁ often grazes zero, so the plasmon can be many eV wide, and another zero could have counted. Its energy hasn't been tested against measurement."], "structure": {"cell": {"a": 5.956}, "sites": [["Rh", "4a", 0, 0, 0], ["Pd", "4b", 0.5, 0.5, 0.5], ["Cu", "4c", 0.25, 0.25, 0.25], ["Al", "4d", 0.75, 0.75, 0.75]], "relaxed_in": "r²SCAN", "starting_structure": "a calculated one from the Alexandria database"}, "values": {"unscreened_plasma_energy_of_free_electrons_eV": 5.21, "lowest_plasmon_eV": 17.61, "interband_onset_eV": null, "reflectance_percent": {"450 nm": 54, "550 nm": 57, "633 nm": 54, "650 nm": 55}, "permittivity_at_633_nm": {"ε1": -1.2, "ε2": 19}, "interband_ε2": {"0.5 eV": 14, "0.75 eV": 22, "1 eV": 27, "1.25 eV": 26, "1.5 eV": 26, "2 eV": 19, "3 eV": 11, "5 eV": 4.8}, "plasmonic_quality_−ε1/ε2_at_633_nm": 0.06, "colour_CIELAB": {"L*": 79, "a*": -2, "b*": 2, "C*": 2}, "sunlight_absorbed_by_an_opaque_piece_percent": 41, "daylight_through_a_10_nm_film_percent": 24, "absorption_of_a_small_sphere_in_water_um2_per_um3": {"400 to 700 nm": 17, "700 to 1350 nm": 5.4}, "mean_interband_ε2_from_800_to_2500_nm": 24}, "ground_state": {"method": "r²SCAN", "program": "dft", "energy_above_hull_meV_per_atom": 40, "magnetic_order": "none"}, "notes_on_the_results": {"notes": ["The mean ε₁ first rises through zero at 1.34 eV, but with an ε₂ of 26 that is too damped to count as a plasmon. The lowest zero that is sharp, or has little loss, is the plasmon at 17.61 eV.", "Up to 8 eV, the mean ε₂ of the transitions between bands has local peaks of 27 at 1.1 eV, 6.7 at 5.8 eV and 5.9 at 7.6 eV. It is already over 1 at 0.3 eV, the lowest energy that is looked at, so no onset is given. A clear window, in which it stays under 1 just above the plasmon, is looked for only where the plasmon lies under 5 eV.", "The absorption of a small sphere of it in water has no strong, clear peak between 0.5 and 5 eV, but rises to 74 μm² per μm³ by 5 eV. The sphere's plasmon needs ε₁ near −3.5 and a small ε₂."]}, "run_times": {"this_property": ["r²SCAN single point with independent-particle optics (4 atoms, 10×10×10 k-mesh, 58 bands, k·p interpolation between the k-points): 28 s on 4 vCPUs (AMD EPYC)."]}}